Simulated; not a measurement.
{"formula": "La9ScSn2", "space_group": "P4/mmm", "property": "orbital make-up of the electronic states", "method": {"name": "r²SCAN, with Löwdin's projections of the states", "program": "our DFT code", "known_error": "In our tests on 61 crystals, our DFT code and VASP agreed within 0.05 eV on a centre and 1 point on a share nine times in ten, but another choice of orbitals often changes a share by 10 to 60% of itself, and typically moves a centre by 0.1 eV, or by 0.3 for an early metal's d and 0.7 for a metal's p."}, "notes": ["Our DFT code projects the states on free atoms' orbitals, made orthogonal by Löwdin's method, and our own script averages over energy, so counts and shares are approximate.", "The values leave out spin–orbit coupling."], "caution": "The crystal's structure or ground state is in some doubt; see the notes after the results.", "structure": {"cell": {"a": 5.075, "c": 15.405}, "sites": [["La", "1a", 0, 0, 0], ["La", "2e", 0, 0.5, 0.5], ["La", "2g", 0, 0, 0.3331], ["La", "4i", 0, 0.5, 0.1707], ["Sc", "1c", 0.5, 0.5, 0], ["Sn", "2h", 0.5, 0.5, 0.3368]], "relaxed_in": "r²SCAN", "starting_structure": "a calculated one from the Alexandria database"}, "values": {"filled_shells": null, "shares_at_the_fermi_level_percent": null}, "ground_state": {"method": "r²SCAN", "program": "our DFT code", "energy_above_hull_meV_per_atom": 44, "magnetic_order": "antiferromagnetic"}, "notes_on_the_results": {"notes": ["A run for this analysis departs from the ground state's: a moment differs by 0.27 μB. So one of the two isn't converged, or they are in different states. For that reason its figures, which follow, don't count as the crystal's values. Filled states per atom, of the shells that this analysis covers, with their centre, and in brackets their mean energies around the 10% and the 90% mark: La 5d, 2.3 electrons at −1.08 eV (−2.98 to −0.19); La 4f, 0.1 electrons at −0.77 eV (−2.02 to −0.09); Sc 3d, 1.5 electrons at −0.62 eV (−1.42 to −0.12); Sn 5s, 1.4 electrons at −7.09 eV (−7.33 to −6.68); Sn 5p, 2.8 electrons at −1.88 eV (−2.64 to −1.01). Energies are from the Fermi level, and states are counted down to −12 eV, or −17 for La 5d, Sc 3d, Sn 5s and Sn 5p. A shell may have gaps between its marks, and a little weight in a distant band can pull either one far out. The d shells of La and Sc are wide enough to take in part of their neighbours' states, so their counts can be too high. The f shell of La is empty in the free atom, so what is counted in it is mixed in from other states, and depends much on the projection.", "A run for this analysis departs from the ground state's: a moment differs by 0.27 μB. So one of the two isn't converged, or they are in different states. For that reason its figures, which follow, don't count as the crystal's values. States at the Fermi level, per eV and per atom of each element: La 5d 1.036, La 4f 0.117, Sc 3d 0.995, Sn 5s 0.021 and Sn 5p 0.289. So the states there are 71% La 5d, 8% La 4f, 8% Sc 3d, 4% Sn 5p and 8% in other orbitals. The d shells of La and Sc are wide enough to take in part of their neighbours' states, so their shares can be too high. The f shell of La is empty in the free atom, so its share depends much on the projection. All the states, of both spins, per eV and atom: 1.088 at the Fermi level. Below it they average 1.245 over 0.3 eV and 1.100 over 1.5 eV, and above it 1.308 and 1.542. Within 1.5 eV of the Fermi level, and averaged over about 0.1 eV, that density is highest (1.99) at +0.95 eV. It is lowest (0.76) at −1.30 eV.", "The remaining notes are on the crystal's structure and ground state.", "DFT often gives a metal weak moments that the real one lacks, so this one's may not be real."]}, "run_times": {"this_property": ["Our DFT code, r²SCAN single point with density of states, 4 runs (24 atoms, 507-point k-mesh for the density of states, spin-polarised): from 8.1 min (147 k-points) to 16 min (363 k-points) on 16 vCPUs (AMD EPYC), summing to 48 min."]}}